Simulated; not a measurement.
{"formula": "La2Pd4In5", "space_group": "Fmmm", "property": "electric field gradients and quadrupole couplings", "method": {"name": "r²SCAN", "program": "our DFT code", "known_error": "In our tests on 74 crystals, 83 quadrupole couplings of various elements lay typically 10% from the measured ones, and within 25% four times in five, though small ones can be far off."}, "notes": ["The gradients are for atoms at rest. Vzz is the tensor's principal value of largest size. A coupling is the size of eQVzz/h, for the isotope's tabulated quadrupole moment Q (Stone, IAEA, INDC(NDS)-0833, 2021). A site's number counts its element's sites in the structure's order.", "Spin–orbit coupling is left out, which can move the gradients at and beside In. In our tests it moved some heavy elements' by next to nothing, and Bi's in Bi₂Se₃ by over half.", "The gradient at Pd is what is left of large parts that cancel. In our repeats of gradients over 0.3 × 10²¹ V/m² that passed our other checks, our DFT code's and VASP's sizes differed by over a quarter at 3 of 36 sites of Pd and 12 of 55 of Pt."], "caution": "Some of these results are doubtful; see the notes after them.", "structure": {"cell": {"a": 5.867, "b": 9.914, "c": 17.27}, "sites": [["La", "8i", 0, 0, 0.3708], ["Pd", "16m", 0, 0.153, 0.1314], ["In", "4a", 0, 0, 0], ["In", "8e", 0.25, 0.25, 0], ["In", "8f", 0.25, 0.25, 0.25]], "relaxed_in": "r²SCAN", "starting_structure": "a calculated one from the Alexandria database"}, "values": {"sites": {"La": {"Vzz_1e21_V_per_m2": 11.7, "asymmetry": 0.27, "isotope": "139La", "quadrupole_coupling_size_MHz": 58.3, "highest_NQR_line_MHz": 12.4}, "Pd": {"Vzz_1e21_V_per_m2": -3.6, "asymmetry": 0.41, "isotope": "105Pd", "quadrupole_coupling_size_MHz": 57.4, "highest_NQR_line_MHz": 16.7}, "In1": {"Vzz_1e21_V_per_m2": -13.9, "asymmetry": 0.09, "Vzz_axis": "along c", "isotope": "115In", "quadrupole_coupling_size_MHz": 259, "highest_NQR_line_MHz": 43.1}, "In2": {"Vzz_1e21_V_per_m2": 4.82, "asymmetry": 0.97, "isotope": "115In", "quadrupole_coupling_size_MHz": 90.0, "highest_NQR_line_MHz": 13.8}, "In3": {"Vzz_1e21_V_per_m2": -13.7, "asymmetry": 0.78, "Vzz_axis": "along c", "isotope": "115In", "quadrupole_coupling_size_MHz": 255, "highest_NQR_line_MHz": 40.3}}}, "ground_state": {"method": "r²SCAN", "program": "our DFT code", "energy_above_hull_meV_per_atom": 86, "magnetic_order": "none"}, "notes_on_the_results": {"notes": ["By Löwdin's projections, In1's p orbital along the axis of Vzz holds 0.93 electrons, and the two across it 0.72 each on average; In2's p orbital along the axis of Vzz holds 0.67 electrons, and the two across it 0.80 each on average; In3's p orbital along the axis of Vzz holds 0.83 electrons, and the two across it 0.70 each on average. These counts move charge from anions to cations, so they compare only between sites with like neighbours, and to about 0.03 electron. In our tests such counts followed large changes of a gradient, but not always those of about 10%.", "At La and Pd, a coarser mesh of k-points may change the gradient by up to a quarter, or by 0.04 × 10²¹ V/m² where it is small.", "Where the asymmetry is near 1, Vzz's sign and axis say little.", "The remaining notes are on the crystal's structure and ground state.", "Another structure of this formula, one built by analogy in space group P2_1/m, lies 76 meV per atom below the crystal."]}, "run_times": {"this_property": ["Our DFT code, r²SCAN single point with electric field gradients (11 atoms, 768 k-points): 28 s on 16 vCPUs (Intel Xeon).", "Our DFT code, r²SCAN single point with electric field gradients (11 atoms, 375 k-points): 32 s on 4 vCPUs (Intel Xeon).", "Our DFT code, r²SCAN single point (11 atoms, 375 k-points): 46 s on 4 vCPUs (Intel Xeon).", "Together these used 13 vCPU-minutes."]}}